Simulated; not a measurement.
{"formula": "Sr8Bi4H2O", "space_group": "I4/mmm", "property": "Bader charges", "method": {"name": "r²SCAN+rVV10, with Bader's analysis of the density", "program": "our DFT code", "known_error": "In our tests on over 100 crystals, our DFT code's and VASP's mean charges of an element differed by 0.01 e in the median, and by about 0.3 e at most, in perchlorates, where our DFT code's match a calculation with all the electrons."}, "notes": ["Sites are numbered by element in the order of the structure's list, and are given only where an element's atoms differ by 0.05 e or more.", "A Bader charge is not an oxidation state: in a salt it's usually smaller, and in an alloy it also counts how the atoms share the space.", "Our own script averages the atoms' charges, and gives any maximum of the density on a bond between two like atoms of a non-metal or metalloid to those atoms.", "The values leave out spin–orbit coupling.", "The remaining notes are on the crystal's structure and ground state.", "Without spin–orbit coupling, the gap in r²SCAN+rVV10 of a compound of Pb, Bi or Po can be far wider than the real one, as it is in PbTe and Bi₂Te₃.", "With spin–orbit coupling a gap in r²SCAN+rVV10 is usually too narrow, so it needn't be nearer the real one than the gap without."], "values": {"mean_charges_e": {"Sr": 1.39, "Bi": -2.0, "O": -1.55, "H": -0.79}, "charges_of_unlike_sites_e": {"Sr1": 1.38, "Sr2": 1.36, "Sr3": 1.42, "Sr4": 1.41, "Bi1": -1.97, "Bi2": -2.02}, "mean_basin_volumes_Å3": {"Sr": 20.9, "Bi": 58.5, "O": 17.6, "H": 11.8}}, "structure": {"cell": {"a": 4.951, "c": 36.066}, "sites": [["Sr", "4c", 0, 0.5, 0], ["Sr", "4d", 0, 0.5, 0.25], ["Sr", "4e", 0, 0, 0.0827], ["Sr", "4e", 0, 0, 0.3396], ["Bi", "4e", 0, 0, 0.1788], ["Bi", "4e", 0, 0, 0.4326], ["O", "2a", 0, 0, 0], ["H", "4e", 0, 0, 0.2714]], "relaxed_in": "r²SCAN+rVV10", "starting_structure": "a calculated one, made by putting other elements into a structure from the Materials Project or the Crystallography Open Database and relaxing it with the learned potential PET-OMat"}, "ground_state": {"method": "r²SCAN+rVV10", "program": "our DFT code", "energy_above_hull_meV_per_atom": 3, "magnetic_order": "none"}, "run_times": {"this_property": ["Our DFT code, r²SCAN+rVV10 single point with Bader charges (15 atoms, 81 k-points): 48 s on 4 vCPUs (Intel Xeon)."]}}